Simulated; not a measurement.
{"formula": "C9H27Ge4", "space_group": "R-3", "property": "refractive index and optical absorption", "method": {"name": "r²SCAN+rVV10 by independent particles, moved to HSE06's gap, without excitons, local fields, phonons or spin–orbit coupling", "program": "dft", "known_error": "In our tests on three crystals of molecules or rare-gas atoms the refractive index was 6 to 9% too high, partly because their relaxed cells are denser than the measured ones."}, "notes": ["The onsets rest on HSE06's gap, which is too narrow in such crystals, and leave out excitons, which lower a real edge and so take back much of that error, or reverse it. In our two tests, that gap lay 0.3 and 0.4 eV above the measured edge of absorption.", "Coordinates of k are in the reciprocal axes of the conventional cell.", "The remaining notes are on the crystal's structure and ground state.", "In a crystal of molecules, the gap in r²SCAN+rVV10 was typically 35 to 45% narrower than by G₀W₀ in our tests."], "values": {"refractive_index_at_long_wavelengths": 1.74, "electronic_permittivity": 3.04, "refractive_index_at_589_nm": 1.78, "refractive_index_at_589_nm_by_polarisation": {"across c": 1.77, "along c": 1.8}, "birefringence_at_long_wavelengths": 0.016, "birefringence_at_589_nm": 0.021, "abbe_number": 27, "onset_of_direct_absorption_at_1_per_μm_eV": 5.17, "onset_above_band_gap_eV": 0.04, "onset_of_direct_absorption_at_10_per_μm_eV": 5.46, "direct_absorption_at_589_nm_per_μm": 0, "efficiency_of_an_ideal_solar_cell_0.5_μm_thick_by_direct_absorption_percent": 0.0}, "structure": {"cell": {"a": 15.719, "c": 11.017}, "sites": [["Ge", "6c", 0, 0, 0.1108], ["Ge", "18f", 0.0722, 0.1643, 0.1971], ["C", "18f", 0.0214, 0.7883, 0.7812], ["C", "18f", 0.0402, 0.8768, 0.3594], ["C", "18f", 0.0723, 0.5864, 0.7646], ["H", "18f", 0.0065, 0.7307, 0.8471], ["H", "18f", 0.0038, 0.7678, 0.0754], ["H", "18f", 0.0128, 0.7577, 0.6899], ["H", "18f", 0.0029, 0.5569, 0.8139], ["H", "18f", 0.0391, 0.1722, 0.641], ["H", "18f", 0.0581, 0.9378, 0.4211], ["H", "18f", 0.0589, 0.5452, 0.6804], ["H", "18f", 0.0747, 0.8359, 0.3937], ["H", "18f", 0.0974, 0.8466, 0.7922]], "relaxed_in": "r²SCAN+rVV10", "starting_structure": "a measured one from the Crystallography Open Database"}, "ground_state": {"method": "r²SCAN+rVV10", "program": "dft", "energy_above_hull_meV_per_atom": 75, "magnetic_order": "none"}, "notes_on_the_results": {"notes": ["Every transition is moved up by 0.69 eV, which makes the least direct gap 5.16 eV, as in HSE06. The band gap in HSE06 is 5.13 eV, and without phonons nothing is absorbed between the two.", "The transition across r²SCAN+rVV10's least direct gap, at a point near k = (0, 0, 0.3), is weak: its Kane energy 2|p|²/m is 0.98 eV, as a mean over polarisations (1.5 across c and 0.00 along c). That is summed over the 2 transitions within about 0.03 eV of the lowest. The first transition at that point whose mean Kane energy is 1 eV or more lies 0.28 eV higher.", "Some polarisation reaches 1 per μm at 5.16 eV, and at 5.34 eV all of them do, a spread of 0.18 eV. By axis, it is first reached at 5.16 eV across c and 5.34 eV along c.", "Up to 12 eV, the mean ε₂, smoothed by 0.1 eV, has peaks of 6.8 at 5.8 eV, 3.7 at 6.4 eV, 4.2 at 6.8 eV and 2.5 at 7.3 eV."]}, "run_times": {"this_property": ["HSE06 single point with band energies (80 atoms, 2×2×2 k-mesh, bands at 1 k-point): 31 s on 16 vCPUs (Intel Xeon).", "r²SCAN+rVV10 single point with independent-particle optics (80 atoms, 3×3×3 k-mesh, 310 bands, k·p interpolation between the k-points): 54 s on 16 vCPUs (Intel Xeon).", "r²SCAN+rVV10 single point with independent-particle optics (80 atoms, 3×3×3 k-mesh, 1 k-point for the optics, 120 empty bands): 30 s on 16 vCPUs (Intel Xeon).", "Together these used 31 vCPU-minutes."]}}